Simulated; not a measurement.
{"formula": "CuAlTeSe", "space_group": "Cc", "property": "elastic stiffness", "method": {"name": "r²SCAN, from the stresses under strains of about 1% with the atoms relaxed, at 0 K", "program": "dft", "known_error": "In our tests of r²SCAN on semiconductors and insulators without moments, the bulk modulus was typically 6% from the measured one (167 crystals), and the shear modulus 4%, mostly too high (57)."}, "notes": ["The constants are the independent ones, in Voigt's notation, with x along a and y in the plane of a and b.", "The first three moduli are a polycrystal's, as Hill's means of Reuss's and Voigt's bounds, and they give the sound speeds and the Debye temperature. The hydrostatic bulk modulus is a single crystal's, in the limit of zero pressure. The minimum conductivity is Cahill's estimate of what vibrations alone would carry in the same solid fully disordered, at high temperature, and isn't the crystal's.", "An elastically stable crystal can still have unstable vibrations.", "The values leave out spin–orbit coupling.", "The remaining notes are on the crystal's structure and ground state.", "r²SCAN puts Cu's and Ag's filled d levels too high, so such a compound's gap is typically 0.6 to 1.1 eV too narrow, and can close."], "structure": {"cell": {"a": 8.228, "b": 8.225, "c": 7.037, "beta": 124.99}, "sites": [["Cu", "4a", 0, 0.1375, 0], ["Al", "4a", 0.0245, 0.3869, 0.499], ["Te", "4a", 0.1355, 0.1218, 0.7498], ["Se", "4a", 0.1385, 0.3758, 0.2491]], "relaxed_in": "r²SCAN", "starting_structure": "a calculated one from the Open Quantum Materials Database"}, "values": {"bulk_modulus_GPa": 62.9, "shear_modulus_GPa": 29.3, "young_modulus_GPa": 76.1, "poisson_ratio": 0.3, "elastically_stable": true, "elastic_constants_GPa": {"C11": 107, "C12": 29.3, "C13": 51.5, "C22": 106, "C23": 51.3, "C33": 88.7, "C44": 40.2, "C55": 40.5, "C66": 19.2, "C15": -0.6, "C25": -0.1, "C35": -1.3, "C46": -1.0}, "density_g_per_cm3": 5.06, "hydrostatic_bulk_modulus_GPa": 62.9, "bulk_modulus_bounds_GPa": [62.9, 62.9], "shear_modulus_bounds_GPa": [27.3, 31.3], "universal_anisotropy_index": 0.73, "bulk_over_shear_modulus": 2.15, "young_moduli_along_x_y_z_GPa": [76.7, 76.7, 49.8], "linear_compressibilities_along_x_y_z_per_TPa": [5.5, 5.53, 4.89], "longitudinal_sound_speed_km_per_s": 4.49, "transverse_sound_speed_km_per_s": 2.41, "mean_sound_speed_km_per_s": 2.69, "debye_temperature_K": 276, "minimum_lattice_thermal_conductivity_W_per_m_K": 0.62}, "ground_state": {"method": "r²SCAN", "program": "dft", "energy_above_hull_meV_per_atom": 16, "magnetic_order": "none"}, "run_times": {"this_property": ["r²SCAN relaxation in a fixed cell for the elastic constants, 8 runs (8 atoms, 100 k-points): from 10 s (3 steps) to 25 s (4 steps) on 16 vCPUs (AMD EPYC), summing to 2.3 min."]}}